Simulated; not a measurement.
{"formula": "Pd15Ga4Bi", "space_group": "P4/mmm", "property": "electric field gradients and quadrupole couplings", "method": {"name": "r²SCAN", "program": "our DFT code", "known_error": "In our tests on 74 crystals, 83 quadrupole couplings of various elements lay typically 10% from the measured ones, and within 25% four times in five, though small ones can be far off."}, "notes": ["The gradients are for atoms at rest. Vzz is the tensor's principal value of largest size. A coupling is the size of eQVzz/h, for the isotope's tabulated quadrupole moment Q (Stone, IAEA, INDC(NDS)-0833, 2021, and for Bi arXiv:2503.19488). A site's number counts its element's sites in the structure's order. The gradients are calculated with harder PAW data than usual, which can change the gradients at elements other than Bi by about a tenth.", "Spin–orbit coupling is left out, which can move the gradients at and beside Bi. In our tests it moved some heavy elements' by next to nothing, and Bi's in Bi₂Se₃ by over half."], "caution": "Some of these results are doubtful; see the notes after them.", "structure": {"cell": {"a": 3.955, "c": 19.39}, "sites": [["Pd", "1a", 0, 0, 0], ["Pd", "2e", 0, 0.5, 0.5], ["Pd", "2g", 0, 0, 0.2073], ["Pd", "2g", 0, 0, 0.4028], ["Pd", "4i", 0, 0.5, 0.1103], ["Pd", "4i", 0, 0.5, 0.3055], ["Ga", "2h", 0.5, 0.5, 0.21], ["Ga", "2h", 0.5, 0.5, 0.4028], ["Bi", "1c", 0.5, 0.5, 0]], "relaxed_in": "r²SCAN", "starting_structure": "a calculated one from the Alexandria database"}, "values": {"sites": {"Pd1": {"Vzz_1e21_V_per_m2": -10.2, "asymmetry": 0.0, "isotope": "105Pd", "quadrupole_coupling_size_MHz": 162, "highest_NQR_line_MHz": 48.6}, "Pd2": {"Vzz_1e21_V_per_m2": -4.96, "asymmetry": 0.53, "isotope": "105Pd", "quadrupole_coupling_size_MHz": 79.2, "highest_NQR_line_MHz": 22.6}, "Pd3": {"Vzz_1e21_V_per_m2": -5.11, "asymmetry": 0.0, "isotope": "105Pd", "quadrupole_coupling_size_MHz": 81.5, "highest_NQR_line_MHz": 24.5}, "Pd4": {"Vzz_1e21_V_per_m2": -3.66, "asymmetry": 0.0, "isotope": "105Pd", "quadrupole_coupling_size_MHz": 58.4, "highest_NQR_line_MHz": 17.5}, "Pd5": {"Vzz_1e21_V_per_m2": -7.49, "asymmetry": 0.08, "isotope": "105Pd", "quadrupole_coupling_size_MHz": 119, "highest_NQR_line_MHz": 35.8}, "Pd6": {"Vzz_1e21_V_per_m2": -5.43, "asymmetry": 0.19, "isotope": "105Pd", "quadrupole_coupling_size_MHz": 86.7, "highest_NQR_line_MHz": 25.8}, "Ga1": {"Vzz_1e21_V_per_m2": -0.14, "asymmetry": 0.0, "isotope": "69Ga", "quadrupole_coupling_size_MHz": 0.558, "highest_NQR_line_MHz": 0.279}, "Ga2": {"Vzz_1e21_V_per_m2": -0.01}, "Bi": {"Vzz_1e21_V_per_m2": 9.79, "asymmetry": 0.0, "Vzz_axis": "along c", "isotope": "209Bi", "quadrupole_coupling_size_MHz": 99.9, "highest_NQR_line_MHz": 16.7}}}, "ground_state": {"method": "r²SCAN", "program": "our DFT code", "energy_above_hull_meV_per_atom": 48, "magnetic_order": "none"}, "notes_on_the_results": {"notes": ["By Löwdin's projections, Bi's p orbital along the axis of Vzz holds 0.96 electrons, and the two across it 0.99 each on average. These counts move charge from anions to cations, so they compare only between sites with like neighbours, and to about 0.03 electron. In our tests an imbalance of under 0.2 electron followed the gradient poorly.", "The gradient at Pd1, Pd2, Pd3, Pd4, Pd5 and Pd6 is what is left of large parts that cancel. In our repeats of gradients over 0.3 × 10²¹ V/m² that passed our other checks, our DFT code's and VASP's sizes differed by over a quarter at 3 of 36 sites of Pd and 12 of 55 of Pt.", "At Pd1, Pd2, Pd3, Pd4, Pd5, Pd6, Ga1 and Ga2, a coarser mesh of k-points may change the gradient by up to a quarter, or by 0.04 × 10²¹ V/m² where it is small.", "At Ga2 the asymmetry comes out as 0.00, and 69Ga's coupling and highest NQR line as 0.03 and 0.015 MHz. Only Vzz is given as a value, and it shows only that the gradient is near zero, since in a metal so small a one may be mostly the k-mesh's noise."]}, "run_times": {"this_property": ["Our DFT code, r²SCAN single point with electric field gradients, 2 runs (20 atoms, 800 eV cutoff): 47 s (324 k-points) and 1.7 min (676 k-points) on 16 vCPUs (Intel Xeon).", "Our DFT code, r²SCAN single point (20 atoms, 864 k-points): 70 s on 16 vCPUs (Intel Xeon).", "Together these used 58 vCPU-minutes."]}}